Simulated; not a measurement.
{"formula": "Mg2Rh3Al5", "space_group": "C2/c", "property": "optical response and colour of a metal", "method": {"name": "r²SCAN", "program": "dft", "known_error": "In our tests on 21 metals, its reflectance near 633 nm missed the measured one by 4 percentage points in the median, but by 19 to 28 in copper, TiN and AuAl₂, and in an earlier test by 38 in VN."}, "notes": ["The spectrum is that of independent particles, without local fields or spin–orbit coupling. The free electrons' damping isn't calculated, but taken as 0.1 eV. The transitions between bands are smeared by 0.1 eV, and their lifetimes, which would smooth peaks and dips, are left out.", "A reflectance is a flat surface's at normal incidence, and the colour is that of its mirror reflection in daylight. They and ε are means over polarisations. The film is free-standing and has that mean ε, and the sunlight is AM1.5G. The sphere is far smaller than the wavelength, and a value for a range is a mean over photon energy.", "The lowest plasmon is taken as the first energy at which ε₁ rises through zero with an ε₂ under 2, or under 5 if that zero is sharp. The strongest peak of energy loss can lie far higher. Over 8 eV ε₁ often grazes zero, so the plasmon can be many eV wide, and another zero could have counted. Its energy hasn't been tested against measurement."], "structure": {"cell": {"a": 9.458, "b": 12.195, "c": 5.396, "beta": 97.97}, "sites": [["Mg", "8f", 0.1204, 0.2286, 0.1062], ["Rh", "4e", 0, 0.4794, 0.25], ["Rh", "8f", 0.148, 0.1429, 0.5978], ["Al", "4e", 0, 0.0155, 0.25], ["Al", "8f", 0.1184, 0.3475, 0.5923], ["Al", "8f", 0.2281, 0.4606, 0.0348]], "relaxed_in": "r²SCAN", "starting_structure": "a calculated one from the Alexandria database"}, "values": {"unscreened_plasma_energy_of_free_electrons_eV": 3.18, "least_unscreened_plasma_energy_over_polarisations_eV": 2.62, "polarisation_of_plasmon_and_onset": "in the direction in which the crystal conducts best", "lowest_plasmon_eV": 17.53, "interband_onset_eV": null, "reflectance_percent": {"450 nm": 49, "550 nm": 53, "633 nm": 56, "650 nm": 56}, "permittivity_at_633_nm": {"ε1": -2.1, "ε2": 18}, "interband_ε2": {"0.5 eV": 85, "0.75 eV": 55, "1 eV": 37, "1.25 eV": 28, "1.5 eV": 22, "2 eV": 18, "3 eV": 13, "5 eV": 8.3}, "plasmonic_quality_−ε1/ε2_at_633_nm": 0.12, "colour_CIELAB": {"L*": 78, "a*": 1, "b*": 5, "C*": 5}, "sunlight_absorbed_by_an_opaque_piece_percent": 41, "daylight_through_a_10_nm_film_percent": 28, "width_of_hyperbolic_range_eV": 0.0, "absorption_of_a_small_sphere_in_water_um2_per_um3": {"400 to 700 nm": 17, "700 to 1350 nm": 5.4}, "mean_interband_ε2_from_800_to_2500_nm": 42}, "ground_state": {"method": "r²SCAN", "program": "dft", "energy_above_hull_meV_per_atom": 97, "magnetic_order": "none"}, "notes_on_the_results": {"notes": ["The free electrons' plasma energy is 3.18 eV (3.7 at 18° from a, 3.1 along b and 2.6 at 10° from c). The plasmon is given for light polarised in the direction in which the crystal conducts best. With the transitions between bands, the lowest plasmon lies at 17.53 eV, where that polarisation's ε₁ rises through zero and ε₂, with the free electrons' part, is 0.57.", "For light polarised in the direction in which the crystal conducts best, the ε₂ of the transitions between bands is already over 1 at 0.3 eV, the lowest energy that is looked at, so no onset is given. A clear window, in which it stays under 1 just above the plasmon, is looked for only where the plasmon lies under 5 eV.", "At 633 nm, by axis, ε is −11 + 17i nearly perpendicular to the bc plane, 0.58 + 16i along b and 3.8 + 21i at 7° from c. Depending on the polarisation, the reflectance runs from 50 to 66%, a contrast of 16 points.", "The absorption of a small sphere of it in water has no strong, clear peak between 0.5 and 5 eV, but rises to 62 μm² per μm³ by 5 eV. The sphere's plasmon needs ε₁ near −3.5 and a small ε₂.", "From 1.14 eV to 4.42 eV, ε₁ is negative for one polarisation and positive for another, and that is the widest of several such stretches. But to count as hyperbolic it has to be larger in size than ε₂ in both, and no such range is 0.05 eV wide. Within that stretch it comes nearest at 1.68 eV, where ε is −14 + 20i perpendicular to the bc plane and 5.6 + 20i along c."]}, "run_times": {"this_property": ["r²SCAN single point with independent-particle optics (20 atoms, 200 k-points, 100-point k-mesh for the optics, 211 bands, k·p interpolation between the k-points): 77 s on 16 vCPUs (AMD EPYC)."]}}